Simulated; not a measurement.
{"material": "Pt(111) on Al₂O₃(0001) (corundum structure)", "family": "metal films on oxides and halides", "design": {"metal": "Pt(111)", "substrate": "Al2O3(0001)"}, "interface": "Pt(111) on Al₂O₃(0001) (corundum structure)", "metal_structure": "fcc", "model": "A clean film on a clean face, at 0 K. It is strained to a common cell with at least six of its atoms to a layer, and never to a smaller one or a multiple of that, even where the two lattices match, so it usually meets the face at many different sites. The work of adhesion is the work to part them, or twice the metal's surface energy if that is less. The contact angle follows from it by the Young–Dupré equation.", "method": "r²SCAN+rVV10 with PAW at 450 eV, in the DFT code. The learned potential PET-MAD searched for the face's reconstruction and the film's placing, and DFT relaxed the lowest that it found, with the ceramic's lower half held and the film's outer layers rigid. There is no dipole correction. Each material's crystal and surface energy, and an insulator's band edges, were calculated once beforehand, and aren't among this design's timed runs.", "check_against_measurements": {"summary": "The work of adhesion was compared with published wetting, mostly read at second hand (Harding 1970, Ogino 1973, Li 1992, Gladkikh 2015, and others). Nearly all is of liquid drops, whose works were divided by 0.78, the median ratio of the liquids' measured tensions to the calculated surface energies. On 46 pairs, changes were 0.73 J/m² off, against 0.84 for predicting none, but changes of substrate alone were no better than predicting none, and Fe, Co and Ni on silica came out about 1 J/m² too low. So the least change is supported only for a change of metal. A single contact angle, fitted to all pairs, does better, at 0.60. Pairs that reacted in the laboratory were left out, though some are allowed here, such as Ti on MgO. The angle was not scored, and the height and the barrier are unchecked. Three pairs that were found later, on Y₂O₃ and BaTiO₃, were missed by 0.4 to 0.6 J/m², and leave those figures nearly as they are. Only 16 of the listed crystals were compared, so the rest are unchecked, as are films of Sb, Bi and compounds.", "properties": {"work of adhesion": {"bar": "missed, with an error in a change of 0.73 J/m² where at most 0.45 was allowed, and 73% of signs right where 80% were needed", "least_change_taken_as_resolved": "0.8 J/m²"}}, "failed": {"a work of adhesion's change between two substrates": "an error in a change of 0.68 J/m², against a bar of 0.45 and 0.60 for predicting no change"}}, "known_limit": "The work to part is the strained film's, while the metal's surface energy is the unstrained one. The contact angle, the cap on the work of adhesion and any interface energy therefore mix the two, and may be biased where the strain changes the film's area by over 5%, as it does in this cell. The size of that bias wasn't calculated.", "work_of_adhesion_J_per_m2": 1.13, "work_to_part_J_per_m2": 1.13, "work_to_part_before_sides_relax_J_per_m2": 1.38, "work_to_part_by_PET_MAD_J_per_m2": 0.74, "contact_angle_degrees": 117, "metal_surface_energy_J_per_m2": 2.1, "ceramic_surface_energy_mean_of_both_faces_J_per_m2": 2.13, "first_layer_above_highest_ceramic_atom_angstrom": 2.32, "first_layer_to_nearest_ceramic_atom": {"Pt–Al": {"least_angstrom": 2.49, "mean_angstrom": 2.93}, "Pt–O": {"least_angstrom": 2.67, "mean_angstrom": 2.93}}, "area_angstrom2": 78.2, "film_principal_strains": [-0.0504, -0.0504], "angle_as_laid_between_film_shortest_in_plane_bond_and_face_shortest_repeat_degrees": 13.9, "k_mesh": [3, 3, 1], "electron_barrier_with_HSE06_edges_eV": 6.22, "ceramic_HSE06_gap_on_its_mesh_eV": 8.16, "barrier_range_over_the_middle_atoms_eV": 0.19, "barrier_definition": "The bulk's HSE06 conduction edge, lined up on the electrostatic potential at the slab's middle atoms, less the slab's r²SCAN+rVV10 Fermi level. The range is the span of those atoms' line-ups. That span is between single sites of a thin, relaxed slab, and isn't the mean's error. In 101 test designs the innermost atoms alone moved the mean by at most about 0.25 eV.", "bulk_HSE06_and_r2SCAN_edges_seconds_on_16_CPUs": 27, "structure_relaxed_by_PET_MAD": {"cell_angstrom": [[9.504, 0.0, 0.0], [-4.752, 8.231, 0.0], [0.0, 0.0, 27.922]], "elements": ["Al", "Al", "Al", "Al", "O", "O", "O", "O", "O", "O", "O", "O", "O", "O", "O", "O", "Al", "Al", "Al", "Al", "Al", "Al", "Al", "Al", "O", "O", "O", "O", "O", "O", "O", "O", "O", "O", "O", "O", "Al", "Al", "Al", "Al", "Al", "Al", "Al", "Al", "O", "O", "O", "O", "O", "O", "O", "O", "O", "O", "O", "O", "Al", "Al", "Al", "Al", "Al", "Al", "Al", "Al", "O", "O", "O", "O", "O", "O", "O", "O", "O", "O", "O", "O", "Al", "Al", "Al", "Al", "Pt", "Pt", "Pt", "Pt", "Pt", "Pt", "Pt", "Pt", "Pt", "Pt", "Pt", "Pt", "Pt", "Pt", "Pt", "Pt", "Pt", "Pt", "Pt", "Pt", "Pt", "Pt", "Pt", "Pt", "Pt", "Pt", "Pt", "Pt", "Pt", "Pt", "Pt", "Pt", "Pt", "Pt", "Pt", "Pt", "Pt", "Pt", "Pt", "Pt", "Pt", "Pt", "Pt", "Pt", "Pt", "Pt", "Pt", "Pt", "Pt", "Pt", "Pt", "Pt"], "positions_angstrom": [[-0.002, 2.741, 5.5], [-2.378, 6.857, 5.5], [4.75, 2.741, 5.5], [2.374, 6.857, 5.5], [3.876, 1.307, 5.658], [1.5, 5.422, 5.658], [8.628, 1.307, 5.658], [6.252, 5.422, 5.658], [1.678, 2.702, 5.659], [-0.698, 6.817, 5.659], [6.43, 2.702, 5.659], [4.054, 6.817, 5.659], [1.569, 0.101, 5.658], [-0.807, 4.216, 5.658], [6.321, 0.101, 5.658], [3.945, 4.216, 5.658], [4.75, 8.229, 6.536], [7.127, 4.114, 6.536], [-0.002, 8.229, 6.536], [2.374, 4.114, 6.536], [2.375, 1.37, 6.803], [-0.002, 5.486, 6.803], [7.127, 1.37, 6.803], [4.751, 5.486, 6.803], [-1.479, 8.226, 7.804], [0.897, 4.111, 7.804], [3.273, 8.226, 7.804], [5.649, 4.111, 7.804], [-1.635, 2.836, 7.804], [-4.011, 6.952, 7.804], [3.118, 2.836, 7.804], [0.742, 6.952, 7.804], [0.735, 1.281, 7.804], [-1.641, 5.396, 7.804], [5.487, 1.281, 7.804], [3.111, 5.396, 7.804], [-0.0, 2.744, 8.661], [-2.376, 6.859, 8.661], [4.752, 2.744, 8.661], [2.376, 6.859, 8.661], [0.001, -0.002, 9.163], [-2.378, 4.119, 9.16], [4.752, -0.002, 9.16], [2.372, 4.112, 9.161], [1.478, 2.722, 9.996], [-0.913, 6.857, 9.979], [6.222, 2.739, 9.974], [3.848, 6.855, 9.982], [-0.728, 4.018, 9.965], [-3.112, 8.145, 10.008], [4.013, 4.015, 9.984], [1.649, 8.138, 9.977], [-0.729, 1.467, 10.002], [-3.129, 5.594, 9.977], [4.005, 1.465, 9.987], [1.633, 5.589, 9.966], [2.389, 1.368, 10.998], [-0.003, 5.482, 10.971], [7.125, 1.38, 10.981], [4.741, 5.487, 10.981], [-0.005, 2.75, 11.258], [-2.381, 6.851, 11.259], [4.756, 2.742, 11.252], [2.366, 6.86, 11.247], [0.872, 1.437, 12.214], [-1.522, 5.519, 12.107], [5.621, 1.416, 12.108], [3.233, 5.543, 12.123], [3.088, 0.016, 12.175], [0.722, 4.158, 12.096], [7.833, 0.052, 12.135], [5.448, 4.16, 12.126], [3.191, 2.636, 12.166], [0.785, 6.756, 12.114], [7.919, 2.671, 12.128], [5.536, 6.781, 12.142], [4.73, 8.229, 12.594], [7.108, 4.117, 12.583], [0.018, 8.224, 12.571], [2.378, 4.116, 12.56], [7.654, 7.692, 14.925], [5.121, 6.992, 14.943], [2.545, 6.387, 15.015], [9.494, 5.784, 14.964], [5.804, 9.576, 14.795], [3.242, 8.917, 14.943], [10.235, 8.326, 15.033], [4.0, 11.46, 15.021], [1.431, 10.826, 15.034], [8.36, 10.222, 14.914], [6.959, 5.159, 14.996], [-0.37, 12.726, 14.988], [6.539, 12.116, 15.021], [9.873, 7.862, 17.64], [7.323, 7.238, 17.514], [4.765, 6.62, 17.572], [11.712, 5.977, 17.586], [8.062, 9.774, 17.515], [5.508, 9.146, 17.412], [2.944, 8.512, 17.557], [6.234, 11.664, 17.65], [3.677, 11.037, 17.594], [1.111, 10.403, 17.609], [4.402, 13.567, 17.547], [1.836, 12.929, 17.604], [8.784, 12.311, 17.572], [12.087, 8.086, 20.156], [9.528, 7.453, 20.156], [6.97, 6.82, 20.156], [4.411, 6.187, 20.156], [10.26, 9.986, 20.156], [7.701, 9.353, 20.156], [5.142, 8.72, 20.156], [8.432, 11.885, 20.156], [5.873, 11.252, 20.156], [3.314, 10.619, 20.156], [6.604, 13.785, 20.156], [4.045, 13.152, 20.156], [1.486, 12.518, 20.156], [9.163, 8.931, 22.422], [6.604, 8.298, 22.422], [4.045, 7.664, 22.422], [10.991, 7.031, 22.422], [7.335, 10.83, 22.422], [4.776, 10.197, 22.422], [11.722, 9.564, 22.422], [5.508, 12.73, 22.422], [2.949, 12.096, 22.422], [9.894, 11.463, 22.422], [8.432, 6.398, 22.422], [1.121, 13.996, 22.422], [8.066, 13.363, 22.422]]}, "structure_relaxed_by_DFT": {"cell_angstrom": [[9.504, 0.0, 0.0], [-4.752, 8.231, 0.0], [0.0, 0.0, 27.922]], "elements": ["Al", "Al", "Al", "Al", "O", "O", "O", "O", "O", "O", "O", "O", "O", "O", "O", "O", "Al", "Al", "Al", "Al", "Al", "Al", "Al", "Al", "O", "O", "O", "O", "O", "O", "O", "O", "O", "O", "O", "O", "Al", "Al", "Al", "Al", "Al", "Al", "Al", "Al", "O", "O", "O", "O", "O", "O", "O", "O", "O", "O", "O", "O", "Al", "Al", "Al", "Al", "Al", "Al", "Al", "Al", "O", "O", "O", "O", "O", "O", "O", "O", "O", "O", "O", "O", "Al", "Al", "Al", "Al", "Pt", "Pt", "Pt", "Pt", "Pt", "Pt", "Pt", "Pt", "Pt", "Pt", "Pt", "Pt", "Pt", "Pt", "Pt", "Pt", "Pt", "Pt", "Pt", "Pt", "Pt", "Pt", "Pt", "Pt", "Pt", "Pt", "Pt", "Pt", "Pt", "Pt", "Pt", "Pt", "Pt", "Pt", "Pt", "Pt", "Pt", "Pt", "Pt", "Pt", "Pt", "Pt", "Pt", "Pt", "Pt", "Pt", "Pt", "Pt", "Pt", "Pt", "Pt", "Pt"], "positions_angstrom": [[-0.002, 2.741, 5.5], [-2.378, 6.857, 5.5], [4.75, 2.741, 5.5], [2.374, 6.857, 5.5], [3.876, 1.307, 5.658], [1.5, 5.422, 5.658], [8.628, 1.307, 5.658], [6.252, 5.422, 5.658], [1.678, 2.702, 5.659], [-0.698, 6.817, 5.659], [6.43, 2.702, 5.659], [4.054, 6.817, 5.659], [1.569, 0.101, 5.658], [-0.807, 4.216, 5.658], [6.321, 0.101, 5.658], [3.945, 4.216, 5.658], [4.75, 8.229, 6.536], [7.127, 4.114, 6.536], [-0.002, 8.229, 6.536], [2.374, 4.114, 6.536], [2.375, 1.37, 6.803], [-0.002, 5.486, 6.803], [7.127, 1.37, 6.803], [4.751, 5.486, 6.803], [-1.479, 8.226, 7.804], [0.897, 4.111, 7.804], [3.273, 8.226, 7.804], [5.649, 4.111, 7.804], [-1.635, 2.836, 7.804], [-4.011, 6.952, 7.804], [3.118, 2.836, 7.804], [0.742, 6.952, 7.804], [0.735, 1.281, 7.804], [-1.641, 5.396, 7.804], [5.487, 1.281, 7.804], [3.111, 5.396, 7.804], [0.0, 2.744, 8.661], [-2.376, 6.859, 8.661], [4.752, 2.744, 8.661], [2.376, 6.859, 8.661], [-0.0, 0.001, 9.131], [-2.375, 4.116, 9.129], [4.754, -0.002, 9.128], [2.374, 4.114, 9.129], [1.473, 2.731, 9.982], [-0.904, 6.854, 9.975], [6.233, 2.739, 9.994], [3.846, 6.865, 9.996], [-0.734, 4.015, 9.989], [-3.112, 8.134, 9.983], [4.017, 4.018, 9.98], [1.646, 8.147, 9.996], [-0.745, 1.466, 10.003], [-3.117, 5.585, 9.982], [4.02, 1.465, 9.992], [1.637, 5.589, 9.973], [2.376, 1.364, 10.962], [0.006, 5.488, 10.955], [7.128, 1.378, 10.976], [4.748, 5.484, 10.959], [0.011, 2.745, 11.245], [-2.375, 6.853, 11.234], [4.748, 2.748, 11.238], [2.372, 6.856, 11.241], [0.861, 1.406, 12.121], [-1.493, 5.538, 12.115], [5.624, 1.45, 12.157], [3.233, 5.533, 12.118], [3.078, 0.034, 12.117], [0.731, 4.152, 12.112], [7.821, 0.038, 12.174], [5.464, 4.159, 12.103], [3.176, 2.641, 12.127], [0.792, 6.777, 12.096], [7.949, 2.66, 12.168], [5.544, 6.757, 12.123], [4.751, 8.214, 12.553], [7.127, 4.129, 12.536], [-0.007, 8.238, 12.518], [2.389, 4.108, 12.574], [7.259, 7.194, 14.917], [4.714, 6.541, 14.878], [2.142, 5.922, 14.903], [9.066, 5.289, 14.871], [5.449, 9.121, 14.892], [2.865, 8.437, 14.834], [9.827, 7.783, 14.945], [3.58, 10.972, 14.846], [1.026, 10.327, 14.859], [7.978, 9.73, 14.883], [6.492, 4.662, 14.938], [-0.774, 12.249, 14.902], [6.121, 11.624, 14.908], [9.808, 7.828, 17.591], [7.254, 7.178, 17.546], [4.693, 6.546, 17.526], [11.639, 5.918, 17.542], [7.986, 9.714, 17.525], [5.422, 9.07, 17.542], [2.866, 8.449, 17.487], [6.168, 11.611, 17.558], [3.608, 10.98, 17.499], [1.044, 10.352, 17.506], [4.337, 13.513, 17.517], [1.785, 12.874, 17.584], [8.718, 12.247, 17.548], [12.377, 8.449, 20.131], [9.818, 7.816, 20.131], [7.259, 7.183, 20.131], [4.7, 6.55, 20.131], [10.549, 10.348, 20.131], [7.99, 9.715, 20.131], [5.431, 9.082, 20.131], [8.721, 12.248, 20.131], [6.162, 11.615, 20.131], [3.604, 10.982, 20.131], [6.894, 14.147, 20.131], [4.335, 13.514, 20.131], [1.776, 12.881, 20.131], [9.452, 9.293, 22.398], [6.894, 8.66, 22.398], [4.335, 8.027, 22.398], [11.28, 7.394, 22.398], [7.625, 11.192, 22.398], [5.066, 10.559, 22.398], [12.011, 9.926, 22.398], [5.797, 13.092, 22.398], [3.238, 12.459, 22.398], [10.184, 11.826, 22.398], [8.721, 6.76, 22.398], [1.41, 14.358, 22.398], [8.356, 13.725, 22.398]]}, "notes_on_the_results": {"warnings": ["The ceramic's highest atom, from which the height is taken, is one Al that stands 0.29 Å higher than the top of the bare face. It needn't have risen alone."]}, "run_times": ["search of a film's placings with PET-MAD (132 atoms): 165 s on 16 vCPUs (Intel Xeon).", "r²SCAN+rVV10 relaxation of a slab, 5 runs (52 to 132 atoms): 58 to 843 s each on 16 vCPUs (AMD EPYC).", "r²SCAN+rVV10 levels of a slab (132 atoms): 255 s on 16 vCPUs (AMD EPYC)."]}